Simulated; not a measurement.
{"formula": "SrLa2S2F4", "space_group": "I4/mmm", "property": "Seebeck coefficient against doping and temperature", "of": {"carriers": "holes"}, "method": {"name": "Boltzmann equation at a constant relaxation time, on HSE06's bands with spin–orbit coupling, as our own script fitted them to its levels and r²SCAN's", "program": "The DFT code and BoltzTraP2 26.3.1", "known_error": "In our only tests with gaps over 1 eV in r²SCAN, on three oxides and TiCoSb, whose gaps reach 2.2 eV, it fell short of all 14 measured coefficients, typically by a third. Our checks add no k-points between the lines that a note describes, so a value can occasionally be off by several times what they show, above all where many bands cross near an edge, as in a supercell."}, "notes": ["Each mass is that of one parabolic band with as many holes and the same conductivity or Seebeck coefficient.", "While one sign of carrier conducts, the coefficient depends on how the relaxation time changes with energy, and not on its length. The second set of values has scattering in proportion to the density of states, which in doped crystals missed measurements by more, nearly always falling short, and sometimes had the wrong sign.", "Doping only moves the Fermi level in the static crystal's bands, which is crude at 10²¹ per cm³. Phonon drag and polarons are left out, and whether the crystal can be so doped or so heated isn't calculated.", "The remaining notes are on the crystal's structure and ground state.", "The gap in r²SCAN is typically 20 to 30% too narrow, by our tests."], "caution": "Some of these results are doubtful; see the notes after them.", "values": {"net_doping_per_cm3": [1e+18, 1e+19, 1e+20, 1e+21], "seebeck_coefficient_microvolt_per_K": {"300 K": [520, 323, 149, 31], "600 K": [627, 429, 240, 93], "900 K": [702, 504, 310, 153]}, "seebeck_coefficient_with_scattering_by_density_of_states_microvolt_per_K": {"300 K": [480, 282, 96, -27], "600 K": [560, 362, 170, 12], "900 K": [618, 420, 225, 58]}, "seebeck_coefficient_by_axis_microvolt_per_K": {"a": {"300 K": [520, 323, 149, 30], "600 K": [626, 429, 239, 93], "900 K": [701, 503, 310, 153]}, "c": {"300 K": [null, null, null, null], "600 K": [null, null, null, null], "900 K": [null, null, null, null]}}, "conductivity_over_relaxation_time_1e18_per_ohm_m_s": {"300 K": [0.038, 0.37, 3.4, 24], "600 K": [0.031, 0.3, 2.9, 20], "900 K": [0.024, 0.24, 2.3, 18]}, "conductivity_over_relaxation_time_by_axis_1e18_per_ohm_m_s": {"a": {"300 K": [0.057, 0.56, 5.1, 35], "600 K": [0.046, 0.46, 4.4, 30], "900 K": [0.036, 0.36, 3.5, 27]}, "c": {"300 K": [null, null, null, null], "600 K": [null, null, null, null], "900 K": [null, null, null, null]}}, "fermi_level_below_the_valence_band_top_eV": {"300 K": [-0.1, -0.04, 0.04, 0.21], "600 K": [-0.26, -0.14, -0.01, 0.18], "900 K": [-0.45, -0.27, -0.08, 0.14]}, "conductivity_mass_in_electron_masses": {"300 K": [0.75, 0.75, 0.82, 1.2], "600 K": [0.92, 0.92, 0.97, 1.4], "900 K": [1.2, 1.2, 1.2, 1.6]}, "seebeck_mass_in_electron_masses": {"300 K": [1.2, 1.2, 1.3, 1.0], "600 K": [1.4, 1.4, 1.4, 1.7], "900 K": [1.7, 1.7, 1.7, 2.1]}, "highest_power_factor_over_relaxation_time_1e10_W_per_m_K2_s": {"300 K": 9.0, "600 K": 21, "900 K": 42}, "doping_at_that_power_factor_per_cm3": {"300 K": 3e+20, "600 K": 3e+20, "900 K": 1e+21}, "seebeck_coefficient_at_that_power_factor_microvolt_per_K": {"300 K": 100, "600 K": 152, "900 K": 153}, "gap_of_these_bands_eV": 2.68}, "structure": {"cell": {"a": 4.062, "c": 19.747}, "sites": [["Sr", "2a", 0, 0, 0], ["La", "4e", 0, 0, 0.345], ["S", "4e", 0, 0, 0.1966], ["F", "8g", 0, 0.5, 0.0726]], "relaxed_in": "r²SCAN", "starting_structure": "a calculated one, made by putting other elements into a structure from the Materials Project or the Crystallography Open Database and relaxing it with the learned potential PET-OMat"}, "ground_state": {"method": "r²SCAN", "program": "dft", "energy_above_hull_meV_per_atom": 1, "magnetic_order": "none"}, "notes_on_the_results": {"notes": ["The bands are r²SCAN's, corrected by a fit to HSE06's own levels at 41 k-points. Near the edges the fit misses a point that is left out of it by about 3 meV, on average.", "The bands have a gap of 2.68 eV, against a gap of 2.18 eV in r²SCAN with spin–orbit coupling. HSE06 places f bands only roughly, so these results would be unreliable if the narrow f bands of La lay near a band edge, which this calculation doesn't tell.", "Within 0.3 eV of their top, the valence bands have maxima at Γ (one valley) and at Γ (one valley, 0.11 eV lower).", "The sums count the calculated bands' states within 1.2 eV of the band edges, with BoltzTraP2's limit on the Fermi function's argument (fd._FD_XMAX) set to 60. For the second set, our script finds the mean squared velocity at each energy in bins of 0.005 meV, on up to eight randomly shifted k-meshes.", "BoltzTraP2 interpolated the bands from 194 k-points that symmetry leaves distinct, and misses further points near the edges by about 3 meV. The crystal's lattice planes lie up to 9.9 Å apart, so each k-point near a band edge was put on a line of 12 across the zone, at right angles to those planes. As a check, the sums were repeated with lines of half as many, and with a Fourier series that is smoother from one line to the next, each time with other random shifts. That changes the given tables of Seebeck coefficients and conductivities by 5% or less, with a coefficient's size taken as at least 86 μV/K and at most 500. Any that it changes by over 5%, or doesn't give, is null, as is an axis's coefficient wherever its conductivity is. So is any mass or power factor that rests on one, or itself changes by over 10%, or whose best doping isn't settled. The values along an axis are null wherever it conducts under 2% as well as the best, since the fit's errors of a few meV can exceed the bands' own dispersion along it.", "The values without an axis are for grains of all orientations side by side. It can conduct under 5% as well along c as it does at best, so the coefficient there is of little use.", "The highest power factor is sought among the dopings of 10¹⁷ to 10²¹ per cm³ that give the coefficient the carriers' own sign, and leave the Fermi level within 0.5 eV of the gap. At 900 K it is still rising at one of those limits."]}, "run_times": {"this_property": ["r²SCAN+SOC single point with band energies, 3 runs (9 atoms, 64 k-points): from 10 s (bands at 30 k-points) to 15 s (bands at 90 k-points) on 16 vCPUs (AMD EPYC), summing to 38 s.", "r²SCAN+SOC single point with band energies, 2 runs (9 atoms, 64 k-points): 13 s (bands at 9 k-points) and 16 s (bands at 10 k-points) on 4 vCPUs (AMD EPYC).", "Gaussian-process model of a hybrid's correction to the bands, 3 runs: 1 to 2 s each on 4 vCPUs (Intel Xeon), summing to 5 s.", "HSE06+SOC single point with band energies, 2 runs (9 atoms, 49 k-points, light settings): 57 s (bands at 13 k-points) and 58 s (bands at 18 k-points) on 16 vCPUs (AMD EPYC).", "r²SCAN+SOC single point with band energies (9 atoms, 64 k-points, bands at 90 k-points): 37 s on 16 vCPUs (Intel Xeon).", "BoltzTraP2, band interpolation and Boltzmann transport, 3 runs (9 atoms, 6 bands): from 10 s (134 irreducible k-points) to 14 s (194 irreducible k-points) on 4 vCPUs (AMD EPYC), summing to 34 s.", "BoltzTraP2, band interpolation and search for valleys (9 atoms, 6 bands, 110 irreducible k-points): 3 s on 4 vCPUs (AMD EPYC).", "Together these used 55 vCPU-minutes."]}}